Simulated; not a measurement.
{"formula": "CaTiN2", "space_group": "Pmmn", "property": "lattice thermal conductivity", "of": {"temperature_K": 600}, "method": {"name": "the phonons' Boltzmann equation with three-phonon, four-phonon and isotope scattering, and wave-like tunnelling between branches, on forces from r²SCAN", "program": "The DFT code, phono3py 4.13 and FourPhonon 1.3, with our own scripts for the force constants", "known_error": "In our test of r²SCAN near 300 K on 7 crystals with such strongly damped phonons, it was typically a factor of 1.4 from the measured value, and mostly too low."}, "notes": ["The conductivity is a mean over directions, for the perfect lattice as it is at 0 K, whether or not that survives to this temperature.", "The force constants were fitted to the forces in 140 randomly displaced supercells, with Born charges found by perturbation theory with r²SCAN.", "The strongest bonds set the cubic forces' share, which says little of a loosely held atom.", "The carriers' medians are weighted by the heat that each mode carries, and that of the free path needn't be the product of the other two. These medians follow whichever modes still carry the heat, so more scattering can raise them.", "Branches are counted from the lowest at each wavevector.", "The phonons' mesh has 1,365 wavevectors, and a listed mode's share of the heat is that of all its equivalent wavevectors together. The modes nearest Γ also stand for the longer waves that the mesh misses, so their shares, and those of the lowest frequencies, depend on the mesh. The four-phonon rates are sampled at random, so the lifetime and share of a mode that is scattered mostly that way can be far off.", "Tunnelling between branches is in the conductivity, and is left out of the shares of the heat and of the medians.", "The grains' walls are taken to scatter every phonon. The values by axis within one grain have the bulk crystal's tunnelling.", "An element's sites are numbered in the order in which the structure lists them.", "Wavevectors q are in the reciprocal axes of the conventional cell."], "caution": "Some of these results are doubtful; see the notes after them.", "structure": {"origin_choice": 2, "cell": {"a": 3.633, "b": 3.905, "c": 7.53}, "sites": [["Ca", "2a", 0.25, 0.25, 0.1503], ["Ti", "2a", 0.25, 0.25, 0.5926], ["N", "2a", 0.25, 0.25, 0.8362], ["N", "2b", 0.25, 0.75, 0.5248]], "relaxed_in": "r²SCAN", "starting_structure": "a measured one from the Crystallography Open Database"}, "values": {"conductivity_W_per_m_K": 4.2, "conductivity_by_axis_W_per_m_K": {"a": 3.8, "b": 4.9, "c": 3.8}, "isotopically_pure_conductivity_W_per_m_K": 4.2, "conductivity_in_100_nm_grains_W_per_m_K": 3.7, "conductivity_by_axis_within_one_100_nm_grain_W_per_m_K": {"a": 3.4, "b": 4.5, "c": 3.3}, "frequency_below_which_heat_is_carried_in_100_nm_grains_cm-1": {"50%": 204, "90%": 595}, "percent_of_heat_by_the_lowest_three_branches_in_100_nm_grains": 43, "lattice_thermal_diffusivity_mm2_per_s": 1.5, "isochoric_heat_capacity_MJ_per_m3_K": 2.86, "heat_carriers": {"median_free_path_nm": 2.8, "median_speed_km_per_s": 3.8, "median_lifetime_ps": 0.84, "percent_of_heat_capacity_that_carries_half_the_heat": 4.4}, "frequency_below_which_heat_is_carried_cm-1": {"50%": 139, "90%": 582}, "percent_of_heat_by_frequency_cm-1": {"0 to 100": 41, "100 to 200": 14, "200 to 300": 13, "300 to 400": 8, "400 to 500": 9, "500 to 600": 7, "600 to 700": 5, "over 700": 4}, "percent_of_heat_by_branch": {"1": 21, "2": 14, "3": 15, "4": 1, "5": 1, "6": 1, "7 to 24": 47}, "modes_that_carry_the_most_heat": [{"branch": 3, "at": "q = (0, 0, 1/7)", "equivalent_wavevectors": 2, "frequency_cm-1": 52, "speed_km_per_s": 8.0, "lifetime_ps": 11, "percent_of_heat": 2.0}, {"branch": 3, "at": "q = (1/15, 0, 1/7)", "equivalent_wavevectors": 4, "frequency_cm-1": 63, "speed_km_per_s": 7.1, "lifetime_ps": 7.0, "percent_of_heat": 1.8}, {"branch": 3, "at": "q = (1/15, 0, 0)", "equivalent_wavevectors": 2, "frequency_cm-1": 38, "speed_km_per_s": 6.1, "lifetime_ps": 14, "percent_of_heat": 1.5}, {"branch": 1, "at": "q = (0, 1/13, 0)", "equivalent_wavevectors": 2, "frequency_cm-1": 32, "speed_km_per_s": 4.8, "lifetime_ps": 20, "percent_of_heat": 1.5}, {"branch": 3, "at": "q = (0, 1/13, 1/7)", "equivalent_wavevectors": 4, "frequency_cm-1": 76, "speed_km_per_s": 7.9, "lifetime_ps": 4.4, "percent_of_heat": 1.4}, {"branch": 2, "at": "q = (1/15, 1/13, 0)", "equivalent_wavevectors": 4, "frequency_cm-1": 38, "speed_km_per_s": 4.4, "lifetime_ps": 14, "percent_of_heat": 1.4}, {"branch": 1, "at": "q = (1/15, 0, 0)", "equivalent_wavevectors": 2, "frequency_cm-1": 22, "speed_km_per_s": 3.6, "lifetime_ps": 37, "percent_of_heat": 1.4}, {"branch": 2, "at": "q = (0, 0, 1/7)", "equivalent_wavevectors": 2, "frequency_cm-1": 30, "speed_km_per_s": 4.7, "lifetime_ps": 20, "percent_of_heat": 1.4}], "heat_capacity_weighted_anharmonic_linewidth_percent_of_frequency": 6.2, "cubic_forces_at_classical_thermal_displacements_percent_of_harmonic": 19, "four_phonon_percent_of_heat_carrying_phonons_scattering": 18, "tunnelling_percent_of_conductivity": 14}, "ground_state": {"method": "r²SCAN", "program": "dft", "energy_above_hull_meV_per_atom": 0, "magnetic_order": "none"}, "notes_on_the_results": {"notes": ["The conductivity would be 23% higher without four-phonon scattering, and 1% lower in the relaxation-time approximation.", "Our own correction for the longest sound waves, which phono3py's mesh samples poorly, gives 7% of the conductivity.", "Tunnelling isn't calculated again for the mean values without four-phonon scattering, with one isotope of each element and in grains, but is held at 0.58 W/(m K).", "By the fitted force constants, the lowest optical mode at Γ is 120 cm⁻¹, moving the atoms mostly along a, with 63% of its kinetic energy on Ca, 21% on Ti and 15% on N (14% on N2); and the lowest mode of the waves that double the cell, at q = (0, 0, 1/2), is 75 cm⁻¹, moving the atoms mostly along a, with 63% of its kinetic energy on Ti and 32% on N (25% on N2).", "At 600 K its phonons are strongly damped. Heat then also shifts their frequencies, which is left out, and can change the value by a third or more.", "A separate calculation of its harmonic spectrum, by frozen waves, found no imaginary mode at its own wavevectors.", "The remaining notes are on the crystal's structure and ground state.", "At its size, the gap in r²SCAN is typically 20 to 40% too narrow, by our tests, and can be under half the real one."]}, "run_times": {"this_property": ["Drawing of randomly displaced supercells: 2 s on 4 vCPUs (AMD EPYC).", "r²SCAN single point, 120 runs: from 10 s (24 atoms, 12 k-points) to 26 s (40 atoms, 12 k-points) on 4 vCPUs (AMD EPYC), summing to 35 min.", "r²SCAN single point, 24 runs: from 10 s (24 atoms, 45 k-points) to 19 s (40 atoms, 3×3×3 k-mesh) on 16 vCPUs (AMD EPYC), summing to 5.0 min.", "r²SCAN DFPT permittivity and Born charges with their ground state (8 atoms, 216 k-points, 1,000-point k-mesh for the density and further k-points of its own for the field's response): 34 s on 16 vCPUs (AMD EPYC).", "phono3py and FourPhonon, phonon Boltzmann transport with three-phonon scattering and randomly sampled four-phonon processes, after a fit of force constants to given forces (8 atoms, 1,365 three-phonon q-points): 3.6 min on 16 vCPUs (AMD EPYC).", "Together these used 4.8 vCPU-hours."]}}